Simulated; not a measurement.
{"formula": "C12H22Br2", "space_group": "C2/c", "property": "electric field gradients and quadrupole couplings", "method": {"name": "r²SCAN+rVV10", "program": "dft", "known_error": "In our tests on 74 crystals, 83 quadrupole couplings of various elements lay typically 10% from the measured ones, and within 25% four times in five, though small ones can be far off."}, "notes": ["The gradients are for atoms at rest. Vzz is the tensor's principal value of largest size. A coupling is the size of eQVzz/h, for the isotope's tabulated quadrupole moment Q (Stone, IAEA, INDC(NDS)-0833, 2021). A site's number counts its element's sites in the structure's order.", "Our tests had no ²H. Where water or a CH₃, NH₃ or NH₄ group turns, a measured coupling is an average, and can be far smaller.", "The remaining notes are on the crystal's structure and ground state.", "In a crystal of molecules, the gap in r²SCAN+rVV10 was typically 35 to 45% narrower than by G₀W₀ in our tests."], "values": {"sites": {"C1": {"Vzz_1e21_V_per_m2": 0.81, "asymmetry": 0.4}, "C2": {"Vzz_1e21_V_per_m2": 0.75, "asymmetry": 0.43}, "C3": {"Vzz_1e21_V_per_m2": 5.1, "asymmetry": 0.22}, "C4": {"Vzz_1e21_V_per_m2": 0.76, "asymmetry": 0.41}, "C5": {"Vzz_1e21_V_per_m2": 2.2, "asymmetry": 0.57}, "C6": {"Vzz_1e21_V_per_m2": 0.79, "asymmetry": 0.38}, "H1": {"Vzz_1e21_V_per_m2": 2.78, "asymmetry": 0.02, "isotope": "2H", "quadrupole_coupling_size_MHz": 0.192, "highest_NQR_line_MHz": 0.145}, "H2": {"Vzz_1e21_V_per_m2": 2.78, "asymmetry": 0.04, "isotope": "2H", "quadrupole_coupling_size_MHz": 0.192, "highest_NQR_line_MHz": 0.146}, "H3": {"Vzz_1e21_V_per_m2": 2.76, "asymmetry": 0.02, "isotope": "2H", "quadrupole_coupling_size_MHz": 0.191, "highest_NQR_line_MHz": 0.144}, "H4": {"Vzz_1e21_V_per_m2": 2.79, "asymmetry": 0.03, "isotope": "2H", "quadrupole_coupling_size_MHz": 0.193, "highest_NQR_line_MHz": 0.146}, "H5": {"Vzz_1e21_V_per_m2": 2.75, "asymmetry": 0.03, "isotope": "2H", "quadrupole_coupling_size_MHz": 0.19, "highest_NQR_line_MHz": 0.144}, "H6": {"Vzz_1e21_V_per_m2": 2.76, "asymmetry": 0.01, "isotope": "2H", "quadrupole_coupling_size_MHz": 0.191, "highest_NQR_line_MHz": 0.144}, "H7": {"Vzz_1e21_V_per_m2": 2.92, "asymmetry": 0.03, "isotope": "2H", "quadrupole_coupling_size_MHz": 0.202, "highest_NQR_line_MHz": 0.153}, "H8": {"Vzz_1e21_V_per_m2": 2.74, "asymmetry": 0.04, "isotope": "2H", "quadrupole_coupling_size_MHz": 0.19, "highest_NQR_line_MHz": 0.144}, "H9": {"Vzz_1e21_V_per_m2": 2.84, "asymmetry": 0.04, "isotope": "2H", "quadrupole_coupling_size_MHz": 0.196, "highest_NQR_line_MHz": 0.149}, "H10": {"Vzz_1e21_V_per_m2": 2.87, "asymmetry": 0.05, "isotope": "2H", "quadrupole_coupling_size_MHz": 0.198, "highest_NQR_line_MHz": 0.151}, "H11": {"Vzz_1e21_V_per_m2": 2.82, "asymmetry": 0.03, "isotope": "2H", "quadrupole_coupling_size_MHz": 0.195, "highest_NQR_line_MHz": 0.148}, "Br": {"Vzz_1e21_V_per_m2": 71.2, "asymmetry": 0.04, "Vzz_axis": "towards a neighbouring C", "isotope": "79Br", "quadrupole_coupling_size_MHz": 531, "highest_NQR_line_MHz": 266}}}, "structure": {"cell": {"a": 15.582, "b": 7.186, "c": 10.995, "beta": 93.26}, "sites": [["C", "8f", 0.0866, 0.1361, 0.1497], ["C", "8f", 0.143, 0.0709, 0.4949], ["C", "8f", 0.1555, 0.4169, 0.0138], ["C", "8f", 0.1695, 0.0804, 0.0888], ["C", "8f", 0.2105, 0.2488, 0.0239], ["C", "8f", 0.2274, -0.0041, 0.1931], ["H", "8f", 0.0379, 0.1955, 0.0861], ["H", "8f", 0.0595, 0.0102, 0.1878], ["H", "8f", 0.099, 0.2338, 0.2249], ["H", "8f", 0.0975, 0.0154, 0.425], ["H", "8f", 0.1114, 0.1851, 0.5407], ["H", "8f", 0.1171, 0.441, 0.0915], ["H", "8f", 0.1887, 0.4574, 0.4913], ["H", "8f", 0.1878, 0.093, 0.7478], ["H", "8f", 0.1975, 0.1272, 0.4488], ["H", "8f", 0.22, 0.4106, 0.3362], ["H", "8f", 0.2447, 0.3956, 0.7475], ["Br", "8f", 0.0646, 0.3936, 0.8762]], "relaxed_in": "r²SCAN+rVV10", "starting_structure": "a measured one from the Crystallography Open Database"}, "ground_state": {"method": "r²SCAN+rVV10", "program": "dft", "energy_above_hull_meV_per_atom": 82, "magnetic_order": "none"}, "notes_on_the_results": {"notes": ["Among the atoms of Br, Vzz lies along 2 different directions.", "By Löwdin's projections, Br's p orbital along the axis of Vzz holds 1.26 electrons, and the two across it 1.96 each on average. These counts move charge from anions to cations, so they compare only between sites with like neighbours, and to about 0.03 electron. In our tests such counts followed large changes of a gradient, but not always those of about 10%.", "The remaining notes are on the crystal's structure and ground state.", "Its volume ends 5% smaller than in the measured structure from which it began. The calculation leaves out thermal and zero-point expansion."]}, "run_times": {"this_property": ["r²SCAN+rVV10 single point with electric field gradients (72 atoms, 72 k-points): 13 s on 16 vCPUs (AMD EPYC).", "r²SCAN+rVV10 single point (72 atoms, 72 k-points): 30 s on 16 vCPUs (AMD EPYC).", "Together these used 11 vCPU-minutes."]}}